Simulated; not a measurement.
{"formula": "BaGa2Ge2O8", "space_group": "P2_1/c", "property": "the electronic and static permittivities, Born charges and optical vibrations at Γ", "method": {"name": "the dielectric response, starting from the crystal as relaxed in RPBE", "program": "our DFT code", "run_in": "RPBE", "as_run": ["Our DFT code calculated the response to a field and the vibrations at Γ by perturbation theory in RPBE, for the relaxed crystal."], "by_quantity": ["birefringence: RPBE, of the electrons alone, at long wavelengths; in size", "refractive index: RPBE, of the electrons alone, at long wavelengths"], "in_general": "Perturbation theory gives the electronic permittivity and, except in most magnets, the Born charges. Where it can't take the ground state's functional, another stands in. Harmonic vibrations give the ions' part. Against measurements, r²SCAN's electronic permittivity was typically 5% off (HSE06's 2%), at worst 31% high or 66% low, and the top frequency 3%. Across 120 crystals, r²SCAN's static permittivity was typically 4% off below 20, and 21% above. Our DFT code gives the electrons' response and force constants. A repeat uses VASP. Our own scripts take slopes where runs give only forces or Berry phases, impose symmetry and sum rules, find the modes, and apply Gonze and Lee's formulas."}, "notes": ["Our DFT code calculated the response to a field and the vibrations at Γ by perturbation theory in RPBE, for the relaxed crystal."], "structure": {"cell": {"a": 8.979, "b": 10.188, "c": 9.65, "beta": 90.36}, "sites": [["Ba", "4e", 0.2497, 0.0845, 0.1067], ["Ga", "4e", 0.0708, 0.6917, 0.0642], ["Ga", "4e", 0.4323, 0.0825, 0.7234], ["Ge", "4e", 0.0628, 0.086, 0.731], ["Ge", "4e", 0.4388, 0.6965, 0.0676], ["O", "4e", 0.0085, 0.0733, 0.3061], ["O", "4e", 0.0577, 0.6347, 0.6303], ["O", "4e", 0.0619, 0.1958, 0.5881], ["O", "4e", 0.2444, 0.0886, 0.8091], ["O", "4e", 0.2609, 0.6467, 0.009], ["O", "4e", 0.4314, 0.196, 0.5727], ["O", "4e", 0.442, 0.6376, 0.6295], ["O", "4e", 0.4905, 0.0858, 0.3029]], "relaxed_in": "RPBE", "starting_structure": "a measured one from the Crystallography Open Database"}, "values": {"electronic_permittivity": 3.02, "static_permittivity": 8.6, "refractive_index": 1.738, "birefringence": 0.029, "lowest_optical_vibration_at_Γ_in_cm⁻¹": 51, "highest_vibration_at_Γ_without_the_longitudinal_shift_in_cm⁻¹": 818, "highest_vibration_at_Γ_with_the_longitudinal_shift_in_cm⁻¹": 835}, "notes_on_the_results": {"notes": ["Electronic permittivity ε∞, with the ions held: 3.07 along b, and from 2.96 to 3.04 in the plane of a and c, with a mean of 3.02. Well below the gap and above the vibrations, the mean gives a refractive index of 1.738, and the birefringence is 0.029.", "Born charges in e, as means over directions, with their range over an element's sites: Ba +2.78, Ga +2.77 to +2.85, Ge +3.08 to +3.16, O −1.89 to −1.71.", "Static permittivity, with the ions free and the cell held: 8.19 along b, and from 8.63 to 8.84 in the plane of a and c, with a mean of 8.55. Of the 5.53 that the ions add to the mean, 0.68 comes from the vibration at 66 cm⁻¹ (kinetic energy 76% Ba and 12% O) and 0.55 from that at 84 cm⁻¹ (60% Ba, 16% Ga and 14% O). The lowest vibration that adds 0.1 or more is at 51 cm⁻¹ (38% O, 27% Ge and 26% Ga), and adds 0.27. The polar vibrations' mean frequency, weighted by what each adds and taken over inverse squares, is 103 cm⁻¹.", "Optical vibrations at Γ, without the longitudinal shift, run from 51 to 818 cm⁻¹, and number 153. The lowest one's kinetic energy is 38% O, 27% Ge and 26% Ga, and the highest one's 91% O. With the field that a long polar wave brings, the highest frequency in any direction is 835 cm⁻¹."]}, "run_times": {"this_calculation": ["Our DFT code, RPBE DFPT Γ-point phonons, permittivity and Born charges with their ground state (52 atoms, 16 k-points, further k-points of its own for the field's response): 8.5 min on 16 vCPUs (Intel Xeon)."]}}